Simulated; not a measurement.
{"formula": "LaFe2AsN", "space_group": "Cmcm", "property": "magnetic moments under pressure", "method": {"name": "r²SCAN, from cells of slightly less and more volume with the shape and atoms relaxed, at 0 K", "program": "dft", "known_error": "In our tests of r²SCAN on three strongly magnetic metals, the net moment's fall with pressure was within 12% of the measured one in two of them, but three times too small in YFe₂, and in 29 crystals whose d ln m/d ln V was 1 or more, another meta-GGA found no magnetic order in half, and typically differed by a factor of two in the rest."}, "notes": ["The remaining notes are on the crystal's structure and ground state.", "r²SCAN can give a metal moments that are too large, or that the real one lacks, and can choose the wrong order."], "structure": {"cell": {"a": 3.733, "b": 11.124, "c": 7.448}, "sites": [["La", "4c", 0, 0.4615, 0.25], ["Fe", "8f", 0, 0.1702, 0.0452], ["As", "4c", 0, 0.7333, 0.25], ["N", "4a", 0, 0, 0]], "relaxed_in": "r²SCAN", "starting_structure": "a calculated one from the Materials Project"}, "values": {"log_moment_slope_with_log_volume": 0.75, "hydrostatic_bulk_modulus_GPa": 122}, "ground_state": {"method": "r²SCAN", "program": "dft", "energy_above_hull_meV_per_atom": 3, "magnetic_order": "antiferromagnetic"}, "notes_on_the_results": {"notes": ["With 2% less and more volume (steps of 0.02 in ln V), and the shape and atoms relaxed, in the same magnetic order, the pressure changes by +2.53 and −2.33 GPa, which is a bulk modulus of 122 GPa. Each 1% of volume changes a by 0.28%, b by 0.26% and c by 0.46%.", "The integral of the spin density's size, which is 1.25 μB per atom, changes by −1.53% when squeezed and by +1.45% when stretched, so d ln m/d ln V is 0.75."]}, "run_times": {"this_property": ["r²SCAN relaxation in a fixed cell, 8 runs (20 atoms, 300 k-points, spin-polarised): from 29 s (2 steps) to 70 s (4 steps) on 16 vCPUs (AMD EPYC), summing to 6.5 min."]}}